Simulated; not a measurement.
{"formula": "MgSnO3", "space_group": "R3c", "property": "lattice thermal conductivity", "of": {"temperature_K": 300}, "method": {"name": "the phonons' Boltzmann equation with three-phonon, four-phonon and isotope scattering, and wave-like tunnelling between branches, on forces from r²SCAN", "program": "The DFT code, phono3py 4.13 and FourPhonon 1.3, with our own scripts for the force constants", "known_error": "In our test of r²SCAN near 300 K on 44 crystals that are bonded in three dimensions, it lay typically 13% above single crystals' measured values and 50% above polycrystals', and one in ten was off by a factor of 2."}, "notes": ["The crystal is taken as perfectly ordered, and any mixing of its elements on one kind of site, as in a solid solution, would usually lower the conductivity, and greatly if their masses differ widely.", "The conductivity is a mean over directions, for the perfect lattice as it is at 0 K, whether or not that survives to this temperature.", "The force constants were fitted to the forces in 142 randomly displaced supercells, with Born charges found by perturbation theory with r²SCAN.", "The strongest bonds set the cubic forces' share, which says little of a loosely held atom.", "The carriers' medians are weighted by the heat that each mode carries, and that of the free path needn't be the product of the other two. These medians follow whichever modes still carry the heat, so more scattering can raise them.", "Branches are counted from the lowest at each wavevector.", "The phonons' mesh has 1,089 wavevectors, and a listed mode's share of the heat is that of all its equivalent wavevectors together. The modes nearest Γ also stand for the longer waves that the mesh misses, so their shares, and those of the lowest frequencies, depend on the mesh.", "Tunnelling between branches is in the conductivity, and is left out of the shares of the heat and of the medians.", "The grains' walls are taken to scatter every phonon. The values by axis within one grain have the bulk crystal's tunnelling.", "Wavevectors q are in the reciprocal axes of the conventional cell.", "The values leave out spin–orbit coupling.", "The remaining notes are on the crystal's structure and ground state.", "The gap in r²SCAN is typically 20 to 30% too narrow, by our tests."], "structure": {"cell": {"a": 5.238, "c": 14.04}, "sites": [["Mg", "6a", 0, 0, 0], ["Sn", "6a", 0, 0, 0.2091], ["O", "18b", 0.0355, 0.3635, 0.2741]], "relaxed_in": "r²SCAN", "starting_structure": "a calculated one from the Alexandria database"}, "values": {"conductivity_W_per_m_K": 18, "conductivity_by_axis_W_per_m_K": {"a": 16, "b": 16, "c": 21}, "isotopically_pure_conductivity_W_per_m_K": 18, "conductivity_in_100_nm_grains_W_per_m_K": 8.9, "conductivity_by_axis_within_one_100_nm_grain_W_per_m_K": {"a": 8.4, "b": 8.4, "c": 9.8}, "frequency_below_which_heat_is_carried_in_100_nm_grains_cm-1": {"50%": 108, "90%": 214}, "percent_of_heat_by_the_lowest_three_branches_in_100_nm_grains": 81, "lattice_thermal_diffusivity_mm2_per_s": 6.5, "isochoric_heat_capacity_MJ_per_m3_K": 2.77, "heat_carriers": {"median_free_path_nm": 91, "median_speed_km_per_s": 3.9, "median_lifetime_ps": 22, "percent_of_heat_capacity_that_carries_half_the_heat": 0.72}, "frequency_below_which_heat_is_carried_cm-1": {"50%": 77, "90%": 154}, "percent_of_heat_by_frequency_cm-1": {"0 to 50": 26, "50 to 75": 21, "75 to 100": 19, "100 to 125": 15, "125 to 150": 8, "150 to 175": 4, "175 to 200": 2, "200 to 225": 0, "over 225": 5}, "percent_of_heat_by_branch": {"1": 35, "2": 24, "3": 31, "4": 2, "5": 1, "6": 2, "7 to 30": 5}, "modes_that_carry_the_most_heat": [{"branch": 3, "at": "q = (1/11, 0, 0)", "equivalent_wavevectors": 6, "frequency_cm-1": 49, "speed_km_per_s": 7.2, "lifetime_ps": 69, "percent_of_heat": 6.7}, {"branch": 3, "at": "q = (0, 0, 1/3)", "equivalent_wavevectors": 2, "frequency_cm-1": 55, "speed_km_per_s": 6.8, "lifetime_ps": 150, "percent_of_heat": 6.0}, {"branch": 1, "at": "q = (1/11, 0, 0)", "equivalent_wavevectors": 6, "frequency_cm-1": 27, "speed_km_per_s": 4.1, "lifetime_ps": 140, "percent_of_heat": 4.3}, {"branch": 1, "at": "q = (1/11, 0, 1/3)", "equivalent_wavevectors": 6, "frequency_cm-1": 42, "speed_km_per_s": 4.0, "lifetime_ps": 140, "percent_of_heat": 4.2}, {"branch": 1, "at": "q = (0, 1/11, 1/3)", "equivalent_wavevectors": 6, "frequency_cm-1": 42, "speed_km_per_s": 3.9, "lifetime_ps": 110, "percent_of_heat": 3.2}, {"branch": 3, "at": "q = (1/11, 0, 1/3)", "equivalent_wavevectors": 6, "frequency_cm-1": 74, "speed_km_per_s": 6.8, "lifetime_ps": 28, "percent_of_heat": 2.4}, {"branch": 2, "at": "q = (1/11, 0, 0)", "equivalent_wavevectors": 6, "frequency_cm-1": 28, "speed_km_per_s": 4.2, "lifetime_ps": 70, "percent_of_heat": 2.3}, {"branch": 3, "at": "q = (0, 1/11, 1/3)", "equivalent_wavevectors": 6, "frequency_cm-1": 74, "speed_km_per_s": 6.8, "lifetime_ps": 22, "percent_of_heat": 1.9}], "heat_capacity_weighted_anharmonic_linewidth_percent_of_frequency": 1.0, "cubic_forces_at_classical_thermal_displacements_percent_of_harmonic": 14, "four_phonon_percent_of_heat_carrying_phonons_scattering": 3, "tunnelling_percent_of_conductivity": 1}, "measured": ["Measured on MgSnO3 (phase not stated): thermal conductivity 0.0808 W/(cm K) (321.7 K, bulk density 5.18 g/cm3, water absorption 0.26%).", "Measured on MgSnO3 (phase not stated): thermal conductivity 0.0761 W/(cm K) (317.3 K, bulk density 5.18 g/cm3, water absorption 0.26%).", "Measured on MgSnO3 (phase not stated): thermal conductivity 8.08 W/(m K) (321.7 K, bulk density 5.18 g/cm3, water absorption 0.26%)."], "ground_state": {"method": "r²SCAN", "program": "dft", "energy_above_hull_meV_per_atom": 6, "magnetic_order": "none"}, "notes_on_the_results": {"notes": ["The conductivity would be 3% higher without four-phonon scattering, and unchanged in the relaxation-time approximation.", "Our own correction for the longest sound waves, which phono3py's mesh samples poorly, gives 15% of the conductivity.", "By the fitted force constants, the lowest optical mode at Γ is 195 cm⁻¹, moving the atoms mostly along c, with 71% of its kinetic energy on Sn and 26% on Mg; and the lowest mode of the waves that double the cell, at q = (0, 1/2, 1), is 119 cm⁻¹, with 78% of its kinetic energy on Sn and 15% on O.", "A separate calculation of its harmonic spectrum, by frozen waves, found no imaginary mode at its own wavevectors."]}, "run_times": {"this_property": ["Drawing of randomly displaced supercells: 2 s on 4 vCPUs (AMD EPYC).", "r²SCAN single point, 144 runs: from 9 s (30 atoms, 12 k-points) to 32 s (40 atoms, 12 k-points) on 4 vCPUs (AMD EPYC), summing to 44 min.", "r²SCAN single point, 2 runs (50 atoms, 12 k-points): 10 to 12 s each on 16 vCPUs (AMD EPYC).", "r²SCAN DFPT permittivity and Born charges with their ground state (10 atoms, 108 k-points, further k-points of its own for the field's response): 30 s on 4 vCPUs (AMD EPYC).", "phono3py and FourPhonon, phonon Boltzmann transport with three-phonon scattering and randomly sampled four-phonon processes, after a fit of force constants to given forces (10 atoms, 1,089 three-phonon q-points): 8.0 min on 16 vCPUs (AMD EPYC).", "Together these used 5.2 vCPU-hours."]}}